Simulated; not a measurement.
{"property": "segregation of a dopant, solute or vacancy to a planar fault", "host": "Al", "host_structure": "fcc", "fault": "intrinsic stacking fault on (1 1 1)", "guest": "Zr on a site of Al", "series": ["Guests on sites of Al at the intrinsic stacking fault on (1 1 1) in fcc Al"], "definition": "A segregation energy is that of the cell with the guest at a site, less that with it at the reference, 12.7 Å from the fault's middle. A negative one means that the fault binds the guest.", "method": "r²SCAN in VASP 6.6.1, with plane waves and PAW, in a fixed periodic cell of 132 sites, in which the faults lie 25 Å apart and the guest 9.8 Å from its images. The learned potential PET-MAD, which knows no charge, relaxed 15 starts, with the guest or its neighbours pushed off each site. r²SCAN relaxed every atom, from each ideal site, with no shake to break a start's symmetry. It took the PAW files Al and Zr_sv, and our own optimiser moved the atoms. Any Bader charges are critic2's, on VASP's grid, and any moments are within the PAW spheres. The plane waves had a cutoff of 350 eV, with Gaussian smearing of 0.2 eV, and energies are taken to zero width. It was relaxed on 4×4×1 k-points, and its energy is on 10×10×3. Each final structure was run with and without spin, on the coarser mesh, and the lower state kept. PBEsol and RPBE repeated the main sites as single points on r²SCAN's structures, at 350 and 350 eV. The structures were scaled by 1.007 for PBEsol and 1.018 for RPBE, which brings the pure host to that functional's own volume. There is no spin–orbit coupling, and no vibration or temperature. Neighbours are listed out to 3.44 Å, or to 1.22 times the nearest one's distance if that is more. The clean fault's and the perfect crystal's values are from smaller cells, with their own meshes and cutoffs.", "known_errors": "No segregation energy has been checked directly. The changes that they imply in an intrinsic fault's energy missed their check against four measured alloys of Cu and Ag, with 5 to 10% of solute: all fell, as measured, but the median error was 75% (8 mJ/m²), and the three of Cu fell too far. Wider or longer cells, or denser k-meshes, moved the energies of ten substitutional solutes in nonmagnetic elemental metals by 0.005 eV (5%) on average, and at most by 0.02. Larger cells weren't tried in compounds. A search with three times the starts and no symmetry changed one of 13 cases drawn at random, none of them an interstitial, by over 0.01 eV. That was Ni in TiN, by 0.06, which can leave its site in several directions. A metal's expansion is an estimate, corrected by the finer mesh's stress and a guessed stiffness, and can differ by 0.05 Å from its relaxed structure's. Any checks and tests that are quoted were made in another program, our DFT code, on like cells. On six nonmagnetic solutes in metals, the two programs' segregation energies differed on average by 0.005 eV (6%) in r²SCAN, and 0.006 (9%) in PBEsol and RPBE.", "doubts": ["Some of these results are doubtful; see the notes after them."], "segregation_energy_on_the_site_nearest_the_fault's_middle_eV": {"r2SCAN": -0.232, "PBEsol": -0.169, "RPBE": -0.163}, "agreement": "The methods agree on the sign. They span 0.069, or 37% of their mean size.", "sites": [{"height_ang": -1.17, "segregation_energy_eV": {"r2SCAN": -0.232, "PBEsol": -0.169, "RPBE": -0.163}, "r2SCAN": {"without_the_guest": {"stacking": "hexagonal", "neighbours_ang": "6 Al at 2.821, 3 Al at 2.832, 3 Al at 2.846"}, "neighbours_ang": "3 Al at 2.850, 6 Al at 2.876, 3 Al at 2.918", "move_off_the_site_ang": 0.1, "bader_charge_e": 0.8, "segregation_on_the_coarser_mesh_eV": -0.207}}, {"height_ang": -3.48, "segregation_energy_eV": {"r2SCAN": -0.143, "PBEsol": -0.072, "RPBE": -0.064}, "r2SCAN": {"without_the_guest": {"stacking": "cubic", "neighbours_ang": "3 Al at 2.816, 6 Al at 2.821, 3 Al at 2.832"}, "neighbours_ang": "3 Al at 2.844, 6 Al at 2.874, 3 Al at 2.907", "move_off_the_site_ang": 0.1, "bader_charge_e": 0.8, "segregation_on_the_coarser_mesh_eV": -0.122}}, {"height_ang": -5.78, "segregation_energy_eV": {"r2SCAN": 0.026}, "r2SCAN": {"without_the_guest": {"stacking": "cubic", "neighbours_ang": "3 Al at 2.816, 9 Al at 2.821"}, "neighbours_ang": "3 Al at 2.860, 6 Al at 2.867, 3 Al at 2.875", "move_off_the_site_ang": 0.01, "bader_charge_e": 0.8, "segregation_on_the_coarser_mesh_eV": 0.038}}, {"height_ang": -10.39, "segregation_energy_eV": {"r2SCAN": -0.043}, "r2SCAN": {"without_the_guest": {"stacking": "cubic", "neighbours_ang": "12 Al at 2.822"}, "neighbours_ang": "9 Al at 2.865, 3 Al at 2.871", "move_off_the_site_ang": 0.01, "bader_charge_e": 0.8, "segregation_on_the_coarser_mesh_eV": -0.031}}, {"height_ang": -12.69, "role": "the reference", "stands_at_eV": 0.0, "r2SCAN": {"without_the_guest": {"stacking": "cubic", "neighbours_ang": "12 Al at 2.822"}, "neighbours_ang": "6 Al at 2.866, 6 Al at 2.872", "move_off_the_site_ang": 0.0, "bader_charge_e": 0.8}}], "change_in_the_fault's_energy_for_each_percent_of_those_sites_mJ_per_m2": {"about": "It's an estimate for dilute guests spread at random, with no segregation. One part sums the energies on the 6 atomic planes of Al nearest the fault, and is uncertain by about 6.0, from the reference alone. The other is from the clean fault's energies in our DFT code under biaxial strains of ±2%, as each per cent changes the lattice by +0.196%, taken as alike along all axes.", "r2SCAN": -16.3, "its_parts": {"from_the_sites": -16.2, "from_the_lattice": 0.0}}, "relaxation_volume_at_the_reference_from_the_cell's_pressure_r2SCAN_ang3": 9.3, "clean_fault_r2SCAN": {"energy_mJ_per_m2": 161, "expansion_along_the_normal_ang": 0.05, "volume_for_each_site_ang3": 15.9}, "perfect_crystal_r2SCAN": {"space_group": "Fm-3m (225)", "unstrained_cell_to_which_the_indices_refer": {"a_ang": 3.989, "b_ang": 3.989, "c_ang": 3.989, "alpha": 90.0, "beta": 90.0, "gamma": 90.0}, "bulk_modulus_at_fixed_shape_and_sites_GPa": 93}, "structures_r2SCAN": {"about": "The atoms are those nearest the guest, in Å from it, with z along the fault's normal.", "cell_ang": [[8.462, -4.885, 0.0], [0.0, 9.771, 0.0], [0.0, 0.0, 25.387]], "at_a_height_of_-1.17_ang": ["Zr 0.000 0.000 0.000", "Al 1.461 0.843 2.297", "Al 0.000 -1.686 2.297", "Al -1.461 0.843 2.297", "Al 1.443 2.486 -0.095", "Al 2.874 0.007 -0.095", "Al -1.431 -2.493 -0.095", "Al 1.431 -2.493 -0.095", "Al -2.874 0.007 -0.095", "Al -1.443 2.486 -0.095", "Al 1.421 0.821 -2.413", "Al 0.000 -1.641 -2.413", "Al -1.421 0.821 -2.413", "Al -2.837 -1.638 2.239", "Al 2.837 -1.638 2.239", "Al 0.000 3.276 2.239", "Al -2.841 -1.640 -2.419", "Al 2.841 -1.640 -2.419", "Al 0.000 3.281 -2.419", "Al 0.000 0.000 4.597", "Al 1.413 -4.083 2.243", "Al -2.830 3.265 2.243", "Al -4.220 -2.436 -0.107", "Al 0.000 4.872 -0.107", "Al 4.220 -2.436 -0.107", "Al 2.812 3.259 -2.430", "Al 4.228 0.806 -2.430", "Al -1.416 -4.065 -2.430", "Al 1.416 -4.065 -2.430", "Al -4.228 0.806 -2.430"], "at_the_reference": ["Zr 0.000 0.000 0.000", "Al 1.433 2.482 0.000", "Al 2.866 0.000 0.000", "Al -1.433 -2.482 0.000", "Al 1.433 -2.482 0.000", "Al -2.866 0.000 0.000", "Al -1.433 2.482 0.000", "Al 1.433 0.828 -2.348", "Al -1.433 -0.828 2.348", "Al 1.433 -0.828 2.348", "Al 0.000 -1.655 -2.348", "Al 0.000 1.655 2.348", "Al -1.433 0.828 -2.348", "Al 2.837 1.638 2.322", "Al -2.837 -1.638 -2.322", "Al 0.000 -3.276 2.322", "Al 2.837 -1.638 -2.322", "Al -2.837 1.638 2.322", "Al 0.000 3.276 -2.322", "Al -4.231 -2.443 0.000", "Al 0.000 -4.885 0.000", "Al -4.231 2.443 0.000", "Al -4.229 -0.807 2.327", "Al 2.813 3.259 -2.327", "Al -2.813 -3.259 2.327", "Al 4.229 0.807 -2.327", "Al -1.416 -4.066 -2.327", "Al 2.813 -3.259 2.327", "Al 1.416 -4.066 -2.327", "Al 4.229 -0.807 2.327"]}, "notes_on_the_results": {"doubts": ["The two farthest sites differ by 0.043 eV, or 19% of the largest energy near the fault, so the reference is that uncertain."]}, "run_times": ["r²SCAN relaxation of the perfect crystal, in VASP (1 atoms): 258 s on 16 vCPUs (AMD EPYC).", "r²SCAN relaxation of a fault, with single points of it and of the perfect crystal, in VASP (11 atoms): 968 s on 32 vCPUs (AMD EPYC).", "a search of a guest's sites and forms on the learned potential PET-MAD (132 atoms): 72 s on 16 vCPUs (AMD EPYC).", "r²SCAN runs of the wide cell without a guest, in VASP, 2 runs (132 atoms): 1,857 to 4,060 s each on 32 vCPUs (AMD EPYC).", "r²SCAN relaxation and single point of a guest at one site, in VASP, 5 runs (132 atoms): 3,743 to 8,774 s each on 32 vCPUs (AMD EPYC).", "PBEsol search for the perfect crystal's volume, in VASP (1 atoms): 50 s on 16 vCPUs (AMD EPYC).", "PBEsol single points on r²SCAN's structures, in VASP, 3 runs (132 atoms): 1,453 to 2,091 s each on 32 vCPUs (AMD EPYC).", "RPBE search for the perfect crystal's volume, in VASP (1 atoms): 55 s on 16 vCPUs (AMD EPYC).", "RPBE single points on r²SCAN's structures, in VASP, 3 runs (132 atoms): 1,028 to 3,227 s each on 32 vCPUs (AMD EPYC, Intel Xeon)."]}